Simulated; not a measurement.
{"formula": "La2Rh3IrAs4", "space_group": "P-4m2", "property": "Mössbauer parameters", "of": {"nucleus": "193Ir"}, "method": {"name": "r²SCAN", "program": "dft", "known_error": "These runs use the DFT code's usual PAW data, as the ground state did."}, "notes": ["The hyperfine field rests on the calculated magnetic order, leaves out its orbital and dipolar parts, which can be as large, and isn't given as a value. It has hardly been tested at this nucleus, and may be several times off.", "Spin–orbit coupling is left out, which can move the gradients at and beside Ir. In our tests it moved some heavy elements' by next to nothing, and Bi's in Bi₂Se₃ by over half.", "The gradients are those of the magnetic state, whose order, uneven filling of the orbitals or slight distortion can give a site a gradient or an asymmetry that the structure's symmetry forbids."], "caution": "The crystal's structure or ground state is in some doubt; see the notes after the results.", "structure": {"cell": {"a": 4.33, "c": 9.918}, "sites": [["La", "2g", 0, 0.5, 0.2554], ["Rh", "1a", 0, 0, 0], ["Rh", "2g", 0, 0.5, 0.6163], ["Ir", "1b", 0.5, 0.5, 0], ["As", "1c", 0.5, 0.5, 0.5], ["As", "1d", 0, 0, 0.5], ["As", "2g", 0, 0.5, 0.8646]], "relaxed_in": "r²SCAN", "starting_structure": "a calculated one from the Alexandria database"}, "values": {"sites": {"Ir": {"isomer_shift_mm_per_s": -1.0, "quadrupole_splitting_mm_per_s": -2.45, "Vzz_1e21_V_per_m2": -15.9, "asymmetry": 0, "Vzz_axis": "along c", "contact_hyperfine_field_T": null}}}, "ground_state": {"method": "r²SCAN", "program": "dft", "energy_above_hull_meV_per_atom": 18, "magnetic_order": "ferromagnetic", "kind_of_order_is_decided_in_this_method": false}, "notes_on_the_results": {"notes": ["The parameters are for atoms at rest. Velocities are for the γ ray of 73 keV. The splitting has the sign of eQVzz, for the ground level's tabulated quadrupole moment Q of +751 mb (Stone, IAEA, INDC(NDS)-0833, 2021).", "At Ir the calculation gives a contact hyperfine field of +15.2 T, counted as positive along the crystal's net spin moment.", "By Löwdin's projections in the DFT code, Ir's d orbitals hold 8.08 electrons, and dxy + dx²−y² − (dxz + dyz)/2 − dz² is −0.16, with z along the axis of Vzz. These counts move charge from anions to cations, so they compare only between sites with like neighbours, and to about 0.03 electron. A positive imbalance makes Vzz more positive, but uneven p orbitals, which aren't counted, often outweigh it.", "The isomer shift is against Ir metal, from the density at the nucleus by a straight line that is fitted to the measured shifts of 7 sites. So few sites make the known error itself unsure, and five of them are complex ions, which we calculated in salts of our own choice.", "The remaining notes are on the crystal's structure and ground state.", "The magnetic order is undecided, since the lowest states are too close to rank with confidence. DFT often gives a metal weak moments that the real one lacks, so this one's may not be real."]}, "run_times": {"this_property": ["r²SCAN single point with electric field gradients (10 atoms, 2,250 k-points, spin-polarised): 2.1 min on 16 vCPUs (Intel Xeon).", "r²SCAN single point with electric field gradients on a coarser k-mesh as a check (10 atoms, 1,024 k-points, spin-polarised): 7.1 min on 4 vCPUs (Intel Xeon).", "r²SCAN single point (10 atoms, 512 k-points, spin-polarised): 46 s on 16 vCPUs (AMD EPYC).", "Together these used 74 vCPU-minutes."]}}